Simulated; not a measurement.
{"formula": "C16H14Ag2CuN6", "space_group": "C2/c", "property": "relaxed structure and formation energy", "method": {"name": "r²SCAN+rVV10", "program": "dft", "known_error": "On molecular and organic crystals with hydrogen in our tests, none with a Hubbard U, it put 14 formation energies 0.1 eV per atom below their measured enthalpies, and made volumes 5% too small, on average. Its competing phases and elements may have used any of our builds. Put on one zero, their energies agreed within 0.13 meV per atom in nine of ten, but about one magnetic run in fifty ended in another state."}, "notes": ["The hull is built from a list of measured and predicted phases of these elements, in the same method. Most of those were relaxed by a learned potential and then loosely by DFT, which in a few left the potential's cell as it was.", "In our tests the cohesive energies of 22 transition metals missed by 0.4 eV per atom on average, and a compound carries its elements' errors in proportion.", "The formation energy leaves out zero-point energy, which matters with so much hydrogen.", "An organic compound can lie far above the hull and still keep, since its bonds change only over high barriers.", "The groups are judged by their atoms' distances, and leave out bonds to metals.", "A label such as Ag1 counts that element's sites, in the structure's order.", "Our list of phases has no other structure of this formula, so none was compared.", "Without a U, the gap in r²SCAN+rVV10 of a compound with moments on an open d shell can be several times too narrow.", "r²SCAN+rVV10 can choose the wrong magnetic order, or give one to a crystal that really has none."], "caution": "Some of these results are doubtful; see the notes after them.", "values": {"formation_energy_eV_per_atom": 0.099, "energy_above_hull_meV_per_atom": 278, "cohesive_energy_eV_per_atom": 4.91, "band_gap_eV": 1.21, "gap_is_direct": false, "least_direct_gap_eV": 1.22, "density_g_per_cm3": 2.11, "volume_Å3_per_atom": 11.5, "magnetic_order": "ferromagnetic", "kind_of_order_is_decided_in_this_method": false, "net_moment_μB_per_formula_unit": 1.0, "covalent_groups_of_non_metals_per_formula_unit": {"CN": 4, "C6H7N": 2}, "dimensions_of_bonding": 3, "is_polar": false, "nearest_neighbours_Å": {"C–H": 1.08, "C–N": 1.16, "C–C": 1.38, "Cu–N": 1.95, "Ag–C": 2.03}, "neighbours": {"Cu": "5 N (1 at 1.95, 2 at 2.02 and 2 at 2.04 Å) [CuN₅ trigonal bipyramid]", "Ag1 and Ag2": "2 C at 2.03 to 2.04 Å (180° apart) and 2 Ag at 3.14 Å", "C1, C2 and C4": "1 N at 1.16 Å and 1 Ag at 2.03 to 2.04 Å (N–C–Ag 179 to 180°)", "C3": "3 H at 1.09 Å and 1 C at 1.49 Å", "C5 and C6": "1 H at 1.08 Å, 1 N at 1.34 Å and 1 C at 1.38 Å (N–C–C 122 to 123°)", "C7": "3 C (1 at 1.39, 1 at 1.40 and 1 at 1.49 Å)", "C8 and C9": "1 H at 1.08 Å and 2 C at 1.38 to 1.40 Å (C–C–C 120°)", "N1": "1 C at 1.16 Å", "N2 and N3": "1 C at 1.16 Å and 1 Cu at 1.95 to 2.02 Å (C–N–Cu 173 to 180°)", "N4": "2 C at 1.34 Å (118° apart) and 1 Cu at 2.04 Å", "H1, H2, H3, H4, H5, H6 and H7": "1 C at 1.08 to 1.09 Å"}, "lowest_mixture_of_other_formulas": [{"formula": "NH3", "space_group": "P2_13", "share_of_atoms": 0.41, "formation_energy_eV_per_atom": -0.365, "structure_is_from": "the Materials Project"}, {"formula": "C", "share_of_atoms": 0.385}, {"formula": "C3H6N6", "space_group": "P2_1/c", "share_of_atoms": 0.128, "formation_energy_eV_per_atom": -0.23}, {"formula": "Ag", "share_of_atoms": 0.051}, {"formula": "Cu", "share_of_atoms": 0.026}], "energy_above_that_mixture_meV_per_atom": 278}, "structure": {"cell": {"a": 11.252, "b": 17.668, "c": 9.468, "beta": 107.55}, "sites": [["Cu", "4e", 0, 0.0749, 0.25], ["Ag", "4c", 0.25, 0.25, 0], ["Ag", "4e", 0, 0.7833, 0.25], ["C", "4e", 0, 0.6684, 0.25], ["C", "4e", 0, 0.8987, 0.25], ["C", "8f", 0.0891, 0.4008, 0.1255], ["C", "8f", 0.1598, 0.1822, 0.1082], ["C", "8f", 0.1706, 0.1469, 0.5091], ["C", "8f", 0.183, 0.0173, 0.5303], ["C", "8f", 0.1851, 0.4074, 0.2731], ["C", "8f", 0.2268, 0.478, 0.3334], ["C", "8f", 0.2391, 0.344, 0.3558], ["N", "4e", 0, 0.6026, 0.25], ["N", "4e", 0, 0.9644, 0.25], ["N", "8f", 0.1068, 0.1441, 0.1687], ["N", "8f", 0.1322, 0.0786, 0.4519], ["H", "8f", 0.0219, 0.447, 0.1077], ["H", "8f", 0.0398, 0.3468, 0.1121], ["H", "8f", 0.1323, 0.4044, 0.0364], ["H", "8f", 0.1267, 0.1952, 0.4436], ["H", "8f", 0.1494, 0.0369, 0.9818], ["H", "8f", 0.1875, 0.4704, 0.7765], ["H", "8f", 0.2116, 0.2874, 0.3149]], "relaxed_in": "r²SCAN+rVV10", "before_relaxation": {"source": "a measured one from the Crystallography Open Database", "space_group": "C2/c", "cell": {"a": 11.752, "b": 17.795, "c": 9.594, "beta": 107.95}, "sites": [["Cu", "4e", 0, 0.0777, 0.25], ["Ag", "4c", 0.25, 0.25, 0], ["Ag", "4e", 0, 0.7858, 0.25], ["C", "4e", 0, 0.6703, 0.25], ["C", "4e", 0, 0.9017, 0.25], ["C", "8f", 0.0963, 0.403, 0.1364], ["C", "8f", 0.1558, 0.1841, 0.1054], ["C", "8f", 0.1693, 0.1472, 0.507], ["C", "8f", 0.1835, 0.0191, 0.5213], ["C", "8f", 0.1897, 0.4083, 0.2831], ["C", "8f", 0.2285, 0.4774, 0.3463], ["C", "8f", 0.2437, 0.3453, 0.3611], ["N", "4e", 0, 0.6065, 0.25], ["N", "4e", 0, 0.9661, 0.25], ["N", "8f", 0.1022, 0.1481, 0.1625], ["N", "8f", 0.1318, 0.0799, 0.4464], ["H", "8f", 0.043, 0.4451, 0.1234], ["H", "8f", 0.0519, 0.3573, 0.131], ["H", "8f", 0.1341, 0.4033, 0.0608], ["H", "8f", 0.1346, 0.1904, 0.4571], ["H", "8f", 0.1584, 0.028, 0.9816], ["H", "8f", 0.1947, 0.4787, 0.799], ["H", "8f", 0.2204, 0.2976, 0.3233]]}}, "measured": ["Measured at 220 K: a = 11.752 Å, b = 17.795 Å, c = 9.594 Å and β = 107.95° (Acta Crystallographica C, 2002; COD 2012638). The relaxed volume is 6.0% smaller. In the measured cell, the relaxed fractional coordinates put every atom but H within 0.12 Å of its measured place, and every H within 0.27 Å. A measured place of H is often rough, above all where it was found with X-rays, which hardly see H and put it too near the atom that it is bonded to. One C atom's nearest N in the measured crystal lies at 1.14 Å, and in the relaxed one those two lie 1.16 Å apart. Either the calculation or the measurement may be at fault, since published coordinates are often much less sure than the cell."], "notes_on_the_results": {"notes": ["DFT reaches this structure both by itself and after a learned potential has taken the relaxation's first steps. No distortion of lower symmetry was looked for, except any that an order of spins or orbitals brings, so the crystal may be unstable against one.", "Another state ties with parallel spins, which are shown by convention.", "The lowest orders that were compared lie within 1 meV per magnetic atom of each other, so in this method the crystal would order only below about 10 K, if at all, unless other pairs of spins couple more strongly.", "Its volume ends 6% smaller than in the measured structure from which it began.", "The formation energy is relative to fcc Cu, fcc Ag, graphite, N₂ molecules and H₂ molecules.", "The magnetic order is undecided, since the lowest states are too close to rank with confidence.", "The band gap is indirect, from a point near k = (0.41, 0.1, −0.41) to Γ. Both edges of the gap belong to the minority spin. The least direct gap within one spin lies at a point near k = (0.34, 0.04, −0.34). Here k is in the reciprocal axes of the conventional cell."]}, "run_times": {"relaxation_and_ground_state": ["The learned potential PET-MAD, first guess at the structure, which DFT may not use (78 atoms): 28 s on 4 vCPUs (AMD EPYC).", "r²SCAN+rVV10 single point, 16 runs: from 9 s (78 atoms, 12 k-points, light settings) to 66 s (78 atoms, 48 k-points, spin-polarised) on 16 vCPUs (AMD EPYC), summing to 8.4 min.", "r²SCAN+rVV10 relaxation, 2 runs (78 atoms, spin-polarised): 39 s (8 k-points, 9 steps) and 45 s (12 k-points, 10 steps) on 16 vCPUs (AMD EPYC).", "r²SCAN+rVV10 single point with band energies, 2 runs (78 atoms, 48 k-points, spin-polarised): 81 s (bands at 32 k-points) and 86 s (bands at 44 k-points) on 16 vCPUs (AMD EPYC).", "Together these used 3.4 vCPU-hours."]}}